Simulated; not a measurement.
{"formula": "CaAgPaS4", "space_group": "Imma", "property": "electric field gradients and quadrupole couplings", "method": {"name": "r²SCAN+rVV10", "program": "dft", "known_error": "In our tests on 74 crystals, 83 quadrupole couplings of various elements lay typically 10% from the measured ones, and within 25% four times in five, though small ones can be far off."}, "notes": ["The gradients are for atoms at rest. Vzz is the tensor's principal value of largest size. A coupling is the size of eQVzz/h, for the isotope's tabulated quadrupole moment Q (Stone, IAEA, INDC(NDS)-0833, 2021). A site's number counts its element's sites in the structure's order. The gradients are calculated with harder PAW data than usual, which can change the gradients at elements other than Pa by about a tenth.", "Spin–orbit coupling is left out, which can move the gradients at and beside Pa. In our tests it moved some heavy elements' by next to nothing, and Bi's in Bi₂Se₃ by over half.", "The remaining notes are on the crystal's structure and ground state.", "Few compounds of Pa have been made, so a missing competing phase is likelier than usual.", "r²SCAN+rVV10 puts Cu's and Ag's filled d levels too high, so such a compound's gap is typically 0.6 to 1.1 eV too narrow, and can close.", "With spin–orbit coupling a gap in r²SCAN+rVV10 is usually too narrow, so it needn't be nearer the real one than the gap without."], "caution": "Some of these results are doubtful; see the notes after them.", "structure": {"cell": {"a": 7.762, "b": 8.136, "c": 11.2}, "sites": [["Ag", "4e", 0, 0.25, 0.6397], ["Ca", "4c", 0.25, 0.25, 0.25], ["Pa", "4a", 0, 0, 0], ["S", "8h", 0, 0.0062, 0.2302], ["S", "8i", 0.2285, 0.25, 0.9982]], "relaxed_in": "r²SCAN+rVV10", "starting_structure": "a calculated one from the Alexandria database"}, "values": {"sites": {"Ag": {"Vzz_1e21_V_per_m2": -2.04, "asymmetry": 0.99}, "Ca": {"Vzz_1e21_V_per_m2": 1.28, "asymmetry": 0.1, "isotope": "43Ca", "quadrupole_coupling_size_MHz": 1.26, "highest_NQR_line_MHz": 0.27}, "Pa": {"Vzz_1e21_V_per_m2": 21.7, "asymmetry": 0.55, "Vzz_axis": "along a"}, "S1": {"Vzz_1e21_V_per_m2": 3.28, "asymmetry": 0.23, "isotope": "33S", "quadrupole_coupling_size_MHz": 5.5, "highest_NQR_line_MHz": 2.77}, "S2": {"Vzz_1e21_V_per_m2": 3.27, "asymmetry": 0.3, "isotope": "33S", "quadrupole_coupling_size_MHz": 5.49, "highest_NQR_line_MHz": 2.79}}}, "ground_state": {"method": "r²SCAN+rVV10", "program": "dft", "energy_above_hull_meV_per_atom": 40, "magnetic_order": "none"}, "notes_on_the_results": {"notes": ["Where the asymmetry is near 1, Vzz's sign and axis say little."]}, "run_times": {"this_property": ["r²SCAN+rVV10 single point with electric field gradients (14 atoms, 5×5×5 k-mesh, 800 eV cutoff): 30 s on 16 vCPUs (AMD EPYC)."]}}